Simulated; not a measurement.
{"formula": "Sn5(BF4)F9", "space_group": "P2_1/c", "property": "spin–orbit splittings at the band edges", "method": {"name": "r²SCAN with spin–orbit coupling", "program": "dft", "known_error": "In our tests on 11 semiconductors with no atom heavier than tellurium, r²SCAN's split-off energies were typically 5% under the measured ones (in Carrier and Wei, arXiv:cond-mat/0403409), while its gaps are usually too narrow, and its spin splittings have had only one test against measurement (Sakano et al., arXiv:1205.3005)."}, "notes": ["The bands, and so the gap, were made self-consistent with spin–orbit coupling, with no atom moved.", "The crystal has an inversion, which with time reversal keeps every level twofold, so no band's spins are split.", "Coordinates of k are in the reciprocal axes of the conventional cell.", "The remaining notes are on the crystal's structure and ground state.", "The gap of a halide in r²SCAN+rVV10 is typically 25 to 35% too narrow, by our tests."], "caution": "The crystal's structure or ground state is in some doubt; see the notes after the results.", "structure": {"cell": {"a": 13.453, "b": 7.546, "c": 13.801, "beta": 119.36}, "sites": [["Sn", "4e", 0.0517, 0.109, 0.3423], ["Sn", "4e", 0.1251, 0.5961, 0.5054], ["Sn", "4e", 0.2348, 0.084, 0.6811], ["Sn", "4e", 0.2982, 0.6096, 0.8183], ["Sn", "4e", 0.3791, 0.16, 0.9984], ["B", "4e", 0.4237, 0.6989, 0.1328], ["F", "4e", 0.0132, 0.1396, 0.9541], ["F", "4e", 0.078, 0.0908, 0.6834], ["F", "4e", 0.1179, 0.0162, 0.5026], ["F", "4e", 0.1452, 0.6229, 0.8242], ["F", "4e", 0.1934, 0.0307, 0.1639], ["F", "4e", 0.2017, 0.6952, 0.176], ["F", "4e", 0.2266, 0.1545, 0.0014], ["F", "4e", 0.2713, 0.1677, 0.3666], ["F", "4e", 0.3038, 0.5249, 0.3711], ["F", "4e", 0.3645, 0.6373, 0.6088], ["F", "4e", 0.3555, 0.5749, 0.0509], ["F", "4e", 0.445, 0.6388, 0.2362], ["F", "4e", 0.4741, 0.2244, 0.3688]], "relaxed_in": "r²SCAN+rVV10", "starting_structure": "a calculated one from the Materials Project"}, "values": {"r²SCAN_gap_without_the_coupling_eV": 4.26, "r²SCAN_gap_with_the_coupling_eV": 4.23, "valence_top_at": "near k = (0.08, 0, −0.33)", "conduction_bottom_at": "near k = (0.25, 0, 0.17)", "valence_spin_splitting_meV": 0, "valence_spin_splitting_coefficient_α_eV_Å": 0, "conduction_spin_splitting_meV": 0, "conduction_spin_splitting_coefficient_α_eV_Å": 0}, "ground_state": {"method": "r²SCAN+rVV10", "program": "dft", "energy_above_hull_meV_per_atom": 0, "magnetic_order": "none"}, "notes_on_the_results": {"notes": ["Without the coupling, neither edge is a threefold level that lies clear of the other bands, so no split-off energy is given.", "The remaining notes are on the crystal's structure and ground state.", "The crystal's relaxation moved far from the starting structure."]}, "run_times": {"this_property": ["r²SCAN single point, 2 runs (76 atoms): 9 s (9 k-points) and 35 s (45 k-points) on 16 vCPUs (AMD EPYC).", "r²SCAN single point with band energies, 3 runs (76 atoms, 9 k-points): from 43 s (bands at 36 k-points) to 70 s (bands at 52 k-points) on 16 vCPUs (AMD EPYC), summing to 2.6 min.", "r²SCAN+SOC single point with band energies (76 atoms, 9 k-points, with a search for the band edges over many further k-points): 1.7 min on 16 vCPUs (AMD EPYC).", "Together these used 82 vCPU-minutes."]}}